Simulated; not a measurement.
{"material": "amorphous In₄₆Sn₃₁Si₁₇Ge₆ oxide", "nominal_atomic_percent": {"Ge": 2.17, "In": 16.61, "O": 63.9, "Si": 6.14, "Sn": 11.19}, "how_its_cells_were_made": "The learned potential PET-MAD-S 1.6 cooled 6 melts of about 98 atoms (starting temperature 3300 to 3700 K) at 73 to 82 K/ps, with its pressure corrected to DFT's, to 45% of their starting temperature, and then to 300 K in a few ps. VASP, in r²SCAN+rVV10 without spin, then relaxed each glass's atoms and volume at 0 K. Springs kept the hot anions from pairing. So fast a quench leaves more disorder than a real glass has, and the composition may really crystallise or unmix.", "cell": "Number 5 of 6. One cell's values scatter about the glass's.", "atoms_in_the_cell": {"Ge": 2, "In": 16, "O": 62, "Si": 6, "Sn": 11}, "structure": {"method": "A learned potential's quench, last relaxed in r²SCAN+rVV10 by our DFT code.", "cubic_cell_side_angstrom": 10.748, "positions_angstrom": {"Ge": [[8.05, 0.28, 7.46], [0.8, 1.59, 8.16]], "In": [[8.96, 3.73, 7.23], [5.09, 9.67, 8.84], [9.99, 1.45, 4.96], [3.34, 1.66, 6.18], [2.87, 1.93, 10.36], [0.85, 7.54, 1.5], [0.53, 4.71, 9.44], [5.99, 4.04, 6.15], [9.77, 7.34, 7.78], [3.58, 5.37, 10.21], [5.9, 2.31, 8.99], [3.07, 10.43, 3.27], [3.42, 6.26, 7.06], [7.37, 9.62, 3.58], [2.88, 5.77, 3.17], [6.84, 5.85, 8.96]], "O": [[10.25, 3.46, 5.59], [4.53, 7.24, 3.5], [7.89, 4.61, 5.59], [1.54, 9.34, 2.47], [3.92, 1.56, 4.02], [6.5, 5.54, 3.41], [9.28, 0.4, 8.68], [2.66, 1.33, 1.6], [8.42, 1.65, 6.43], [2.29, 7.73, 6.04], [0.28, 8.95, 8.01], [7.41, 3.7, 1.69], [3.0, 10.45, 5.5], [7.63, 0.08, 1.86], [9.61, 5.42, 8.45], [5.53, 1.81, 2.08], [7.7, 6.32, 10.68], [7.97, 9.49, 6.57], [6.77, 8.11, 2.15], [2.52, 2.01, 8.1], [1.09, 0.67, 9.63], [5.17, 5.86, 0.79], [0.82, 1.05, 3.54], [5.46, 8.47, 7.23], [4.81, 5.7, 8.51], [0.35, 8.94, 5.15], [7.07, 3.91, 8.18], [0.19, 5.72, 0.66], [2.76, 5.36, 5.18], [1.84, 4.81, 7.64], [6.17, 2.99, 4.27], [10.03, 3.3, 0.84], [4.62, 9.78, 1.97], [9.48, 5.21, 2.82], [2.04, 2.85, 5.06], [6.51, 9.3, 10.47], [10.51, 2.94, 8.46], [6.76, 7.9, 4.94], [9.22, 8.43, 9.74], [0.02, 6.37, 5.94], [2.89, 9.4, 8.34], [7.69, 7.07, 7.38], [4.6, 0.67, 10.03], [2.87, 6.84, 1.35], [8.9, 2.34, 3.3], [9.23, 10.38, 4.06], [1.11, 4.2, 2.67], [1.13, 6.89, 3.58], [1.29, 8.82, 10.53], [4.91, 2.62, 7.08], [7.2, 1.64, 10.57], [3.79, 3.98, 2.59], [9.69, 8.5, 1.77], [6.42, 0.45, 8.06], [4.77, 3.4, 10.47], [0.6, 0.7, 6.66], [6.08, 0.25, 4.35], [2.32, 6.82, 9.12], [2.13, 3.9, 10.46], [10.04, 0.39, 0.85], [5.25, 5.97, 5.75], [4.03, 8.4, 10.32]], "Si": [[10.51, 4.56, 1.76], [5.55, 1.61, 3.71], [5.79, 6.63, 4.36], [0.93, 7.44, 5.08], [2.55, 8.36, 9.59], [6.9, 8.25, 6.58]], "Sn": [[2.23, 2.59, 3.05], [5.49, 3.96, 1.54], [10.45, 9.99, 9.83], [8.04, 8.12, 0.57], [1.12, 4.49, 5.85], [1.61, 9.6, 6.64], [8.02, 4.16, 3.64], [8.59, 1.93, 1.28], [5.94, 0.24, 0.79], [4.78, 7.79, 1.46], [10.55, 10.26, 2.6]]}}, "density": {"method": "The volume that VASP's r²SCAN+rVV10 gave after the learned potential's quench.", "known_error": "It was 4% from the measured density (root mean square) in 45 oxide glasses and dense films.", "g_per_cm3": 5.95}, "thermal_conductivity": {"method": "Calculated by the harmonic theory of Allen and Feldman, in r²SCAN+rVV10 without spin, by our plane-wave PAW DFT code. That relaxed the cell's atoms again at its volume, to 0.003 eV/Å, and found its force constants by perturbation theory, at 500 eV and Γ. They were interpolated to 4×4×4 wavevectors, with the long-ranged forces of the Born charges. A mode's diffusivity sums its couplings to the others by the heat flux, and we gave that sum's delta function a Gaussian's standard deviation of 1.2 meV, which is four spacings of the lower half of the modes. The modes have Bose–Einstein statistics, and the structure is frozen at every temperature. Anharmonicity, the long free paths of sound waves, any electrons' heat and a film's interfaces are left out.", "known_error": "It usually reads low, and it failed its check on films. For about 55 bulk oxide glasses at room temperature, it gave a median 0.8 of the measured value, and 0.65 to 1.1 for eight in ten. About a quarter of those were measured as diffusivities, which we multiplied by our own heat capacities. For 19 oxide and nitride films the median was 0.8 too, but that range was 0.5 to 1.6, and it predicted the changes between one laboratory's films no better than assuming none. In–Zn and In–Ga–Zn oxides read 0.45 to 0.75, and no oxide of Hf or Zr could be checked. Other temperatures are nearly unchecked, and the cold values can be much lower still, as Si₃N₄'s was at 100 K.", "at_300_k_w_per_m_k": 0.681, "along_x_y_and_z_at_300_k_w_per_m_k": [0.691, 0.691, 0.659], "by_temperature_w_per_m_k": {"100 K": 0.388, "150 K": 0.507, "200 K": 0.587, "250 K": 0.642, "300 K": 0.681, "400 K": 0.729, "500 K": 0.756, "600 K": 0.772}}, "dielectric_response": {"method": "Perturbation theory in r²SCAN+rVV10 by our DFT code, on a shifted 2×2×2 mesh, with the ions' part from the harmonic modes at Γ. One soft mode can dominate that part in a cell.", "known_error": "These weren't themselves checked against measurements. In 356 oxide cells both constants were a median 2% above those of a method in VASP, whose static constant erred by about 25% against measured oxides. That one was 1.6 to 1.8 times too high for five of nine films with much La or Zr, and only 0.4 to 0.6 of the four highest measured constants, those of Nb₂O₅, SrTa₂O₆, LaLuO₃ and a bismuth borate.", "electronic_dielectric_constant": 3.87, "static_dielectric_constant": 12.5, "mean_born_charges_e": {"Ge": 3.34, "In": 3.34, "O": -2.0, "Si": 3.31, "Sn": 3.99}}, "run_times": ["r²SCAN+rVV10 relaxation, perturbation theory with a field and Allen–Feldman sums in our DFT code (97 atoms): 577 s on 16 vCPUs (AMD EPYC)."]}